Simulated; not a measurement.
{"formula": "Sc2Ga", "space_group": "P6_3/mmc", "property": "magnetic ground state among collinear orders", "method": {"name": "r²SCAN", "program": "dft", "known_error": "On metals with no moment on V to Ni or in an f shell in our tests, it told rightly whether a magnet has a net moment or is an antiferromagnet in 4 of 7, gave moments to 7 of 18 that have no magnetic order, and made weak magnets' moments several times too large. Its competing phases and elements may have used any of our builds. Put on one zero, their energies agreed within 0.13 meV per atom in nine of ten, but about one magnetic run in fifty ended in another state."}, "notes": ["The moments are spins alone, and a site's is that within a sphere whose radius is about 0.4 of its atom's shortest bond.", "A label such as Sc1 counts that element's sites, in the structure's order.", "The polarisation is averaged over about 0.1 eV."], "caution": "Some of these results are doubtful; see the notes after them.", "values": {"magnetic_order": "ferromagnetic", "kind_of_order_is_decided_in_this_method": false, "net_moment_μB_per_formula_unit": 0.89, "magnetisation_T": 0.17, "site_moments_μB": {"Sc1": 0.4, "Sc2": 0.22, "Ga": -0.06}, "spin_polarisation_at_fermi_level_percent": 77, "list_of_orders": [{"order": "parallel spins", "energy_meV_per_magnetic_atom": 0}, {"order": "spins opposed in half of the Sc1–Sc1 pairs at 3.06 Å and none at 4.80 Å (0.3 μB on only 3/4 of the Sc)", "energy_meV_per_magnetic_atom": 5.8}, {"order": "spins opposed in none of the Sc1–Sc1 pairs at 3.06 Å and 1/3 at 4.80 Å (0.3 μB on only 3/4 of the Sc)", "energy_meV_per_magnetic_atom": 7.3}, {"order": "spins opposed in none of the Sc1–Sc1 pairs at 3.06 Å and 2/3 at 4.80 Å (0.4 μB on only half of the Sc)", "energy_meV_per_magnetic_atom": 13.1}]}, "structure": {"cell": {"a": 4.799, "c": 6.116}, "sites": [["Sc", "2a", 0, 0, 0], ["Sc", "2c", "1/3", "2/3", 0.25], ["Ga", "2d", "1/3", "2/3", 0.75]], "relaxed_in": "r²SCAN", "starting_structure": "a calculated one from the Open Quantum Materials Database"}, "ground_state": {"method": "r²SCAN", "program": "dft", "energy_above_hull_meV_per_atom": 0}, "notes_on_the_results": {"notes": ["By their coarse meshes of k-points, the list's energies can be several meV off.", "The crystal's relaxation began in space group Pnma with 12 atoms in the primitive cell, and ended within 0.03 Å of the higher symmetry of space group P6_3/mmc.", "The magnetic order is undecided, since the lowest states are too close to rank with confidence. One of them has opposed spins and no net moment, and the values are for another. DFT often gives a metal weak moments that the real one lacks, so this one's may not be real.", "This is the lowest state found from 18 collinear starts. The list's distances and energies, per Sc, are from rougher runs with fewer k-points, on the structure relaxed from parallel spins. With the two compared states relaxed and with the full k-points, the best other state lies 3.5 meV per Sc higher. The list leaves out further states, from +14.9 up."]}}